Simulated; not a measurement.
{"formula": "C14H2F10N2", "space_group": "P2_1/c", "property": "effective masses", "method": {"name": "r²SCAN+rVV10 without spin–orbit coupling or phonons, as the bare bands' conductivity masses, averaged over each edge's carriers at 300 K", "program": "The DFT code and BoltzTraP2 26.3.1"}, "notes": ["A carrier's mass is the harmonic mean over directions.", "The distance to the next band is the least at one k-point, among the states within 0.1 eV of the edge.", "A density-of-states mass gives the effective density of states at 300 K, and can lie under the conductivity mass where a band isn't parabolic.", "Values are capped at 50 mₑ. A heavier mass is only rough, and the interpolation's noise can make it far too light.", "Coordinates of k are in the reciprocal axes of the conventional cell.", "The remaining notes are on the crystal's structure and ground state.", "In a crystal of molecules, the gap in r²SCAN+rVV10 was typically 35 to 45% narrower than by G₀W₀ in our tests."], "caution": "Some of these results are doubtful; see the notes after them.", "structure": {"cell": {"a": 6.651, "b": 7.638, "c": 12.877, "beta": 104.46}, "sites": [["C", "4e", 0.0072, 0.085, 0.1765], ["C", "4e", 0.0483, 0.2326, 0.5336], ["C", "4e", 0.0812, 0.6586, 0.4243], ["C", "4e", 0.2112, 0.1163, 0.2306], ["C", "4e", 0.2524, 0.1988, 0.5866], ["C", "4e", 0.2905, 0.6265, 0.4871], ["C", "4e", 0.335, 0.2237, 0.1854], ["H", "4e", 0.3485, 0.7069, 0.5583], ["N", "4e", 0.4047, 0.5042, 0.4629], ["F", "4e", 0.0239, 0.661, 0.0633], ["F", "4e", 0.1041, 0.0152, 0.7745], ["F", "4e", 0.2878, 0.0484, 0.3271], ["F", "4e", 0.3688, 0.0953, 0.5429], ["F", "4e", 0.4696, 0.7467, 0.7619]], "relaxed_in": "r²SCAN+rVV10", "starting_structure": "a measured one from the Crystallography Open Database"}, "values": {"electron_mass_mₑ": 2.8, "electron_masses_by_direction_mₑ": {"along a": 1.0, "along b": 16, "normal to the ab plane": "over 50"}, "electron_density_of_states_mass_mₑ": 4.9, "effective_density_of_conduction_states_at_300_K_per_cm3": 2.7e+20, "conduction_bottom_at": "Γ", "distance_to_the_next_conduction_band_eV": 0.0, "hole_mass_mₑ": 21, "hole_masses_by_direction_mₑ": {"along a": 8.6, "along b": "over 50", "normal to the ab plane": "over 50"}, "hole_density_of_states_mass_mₑ": 14, "effective_density_of_valence_states_at_300_K_per_cm3": 1.2e+21, "valence_top_at": "zone-boundary point k = (0.5, 0, 0)", "distance_to_the_next_valence_band_eV": 0.0}, "ground_state": {"method": "r²SCAN+rVV10", "program": "dft", "energy_above_hull_meV_per_atom": 380, "magnetic_order": "none"}, "notes_on_the_results": {"notes": ["Electrons, whose edge lies at Γ: 1.03 mₑ along a, 15.9 along b and 59 normal to the ab plane, with a harmonic mean of 2.84. Their density-of-states mass, with all bands and valleys, is 4.86 mₑ. At the edge's own wavevector, the next band lies 0.04 eV higher. Among the states within 0.1 eV of the edge, that vertical distance falls to zero.", "Holes, whose edge lies at the zone-boundary point k = (0.5, 0, 0): 8.58 mₑ along a, 56 along b and 85 normal to the ab plane, with a harmonic mean of 20.5. Their density-of-states mass, with all bands and valleys, is 13.5 mₑ. At the edge's own wavevector, the next band lies 0.03 eV lower. Among the states within 0.1 eV of the edge, that vertical distance falls to zero.", "The remaining notes are on the crystal's structure and ground state.", "Its volume ends 6% smaller than in the measured structure from which it began. The calculation leaves out thermal and zero-point expansion."], "on_the_method": {"known_error": "We have no test on crystals of molecules or on bands as narrow as its holes', whose masses depend strongly on the functional, and whose real carriers often hop as small polarons."}}, "run_times": {"this_property": ["r²SCAN+rVV10 single point with band energies, 5 runs (56 atoms, 16 k-points): from 24 s (bands at 32 k-points) to 3.3 min (bands at 256 k-points) on 16 vCPUs (Intel Xeon), summing to 8.8 min.", "BoltzTraP2, band interpolation and Boltzmann transport (56 atoms, 8 bands, 445 irreducible k-points): 4 s on 4 vCPUs (Intel Xeon).", "Together these used 2.4 vCPU-hours."]}}